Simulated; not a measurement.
{"formula": "CaGaGe", "space_group": "P6_3/mmc", "property": "Seebeck coefficient against doping and temperature", "of": {"carriers": "holes"}, "method": {"name": "Boltzmann equation at a constant relaxation time, on r²SCAN's bands with spin–orbit coupling", "program": "The DFT code and BoltzTraP2 26.3.1", "known_error": "In our tests on six undoped semimetals at 300 K, it had the wrong sign in four, and missed the measured coefficients by 9 to 177 μV/K. In later tests with the DFT code on ScAs and WSi₂, whose bands overlap by over 1 eV, it had the right signs, and missed their small coefficients by up to 7 μV/K. Our only test on a doped crystal whose bands overlap by over 0.1 eV in r²SCAN was Cu₃SbSe₄, which is really a semiconductor, and there it missed measured coefficients by up to 340 μV/K. Our checks add no k-points between the lines that a note describes, so a value can occasionally be off by several times what they show, above all where many bands cross near an edge, as in a supercell."}, "notes": ["Each mass is that of one parabolic band with as many holes and the same conductivity or Seebeck coefficient. Those are of the holes alone, and count the undoped crystal's own among them.", "The values without an axis are for grains of all orientations side by side.", "While one sign of carrier conducts, the coefficient depends on how the relaxation time changes with energy, and not on its length. The second set of values has scattering in proportion to the density of states, which in doped crystals missed measurements by more, nearly always falling short, and sometimes had the wrong sign. Among undoped semimetals it had the measured sign in CoSi, NbP, NbAs, TaAs and ScAs, but on r²SCAN's bands not in Fe₂VAl.", "Doping only moves the Fermi level in the static crystal's bands, which is crude at 10²¹ per cm³. Phonon drag and polarons are left out, and whether the crystal can be so doped or so heated isn't calculated."], "caution": "Some of these results are doubtful; see the notes after them.", "structure": {"cell": {"a": 4.186, "c": 17.503}, "sites": [["Ca", "2a", 0, 0, 0], ["Ca", "2b", 0, 0, 0.25], ["Ga", "4f", "1/3", "2/3", 0.152], ["Ge", "4f", "1/3", "2/3", 0.6113]], "relaxed_in": "r²SCAN", "starting_structure": "a measured one from the Crystallography Open Database"}, "values": {"net_doping_per_cm3": [1e+18, 1e+19, 1e+20, 1e+21], "seebeck_coefficient_microvolt_per_K": {"300 K": [-18, -18, -18, -13], "600 K": [-33, -33, -32, -22], "900 K": [-42, -42, -42, -30]}, "seebeck_coefficient_with_scattering_by_density_of_states_microvolt_per_K": {"300 K": [-1, -1, 2, 21], "600 K": [6, 7, 9, 23], "900 K": [6, 6, 8, 16]}, "seebeck_coefficient_by_axis_microvolt_per_K": {"a": {"300 K": [-15, -15, -14, -4], "600 K": [-32, -32, -30, -9], "900 K": [-44, -44, -42, -14]}, "c": {"300 K": [null, null, null, -21], "600 K": [-33, -33, -34, -35], "900 K": [-41, -41, -42, -46]}}, "conductivity_over_relaxation_time_1e18_per_ohm_m_s": {"300 K": [100, 100, 100, 81], "600 K": [100, 100, 100, 83], "900 K": [110, 110, 100, 86]}, "conductivity_over_relaxation_time_by_axis_1e18_per_ohm_m_s": {"a": {"300 K": [67, 67, 66, 59], "600 K": [71, 70, 69, 61], "900 K": [75, 75, 74, 65]}, "c": {"300 K": [180, 180, 170, 130], "600 K": [170, 170, 170, 130], "900 K": [170, 170, 160, 130]}}, "undoped_seebeck_coefficient_microvolt_per_K": {"300 K": -18, "600 K": -33, "900 K": -42}, "undoped_seebeck_coefficient_with_scattering_by_density_of_states_microvolt_per_K": {"300 K": -1, "600 K": 6, "900 K": 6}, "undoped_seebeck_coefficient_by_axis_microvolt_per_K": {"a": {"300 K": -15, "600 K": -32, "900 K": -44}, "c": {"300 K": null, "600 K": -33, "900 K": -41}}, "undoped_conductivity_over_relaxation_time_1e18_per_ohm_m_s": {"300 K": 100, "600 K": 100, "900 K": 110}, "undoped_conductivity_over_relaxation_time_by_axis_1e18_per_ohm_m_s": {"a": {"300 K": 67, "600 K": 71, "900 K": 75}, "c": {"300 K": 180, "600 K": 170, "900 K": 170}}, "undoped_carriers_of_each_sign_per_cm3": {"300 K": 9.7e+20, "600 K": 1e+21, "900 K": 1.1e+21}, "fermi_level_below_the_valence_band_top_eV": {"300 K": [0.84, 0.85, 0.85, 0.95], "600 K": [0.85, 0.85, 0.86, 0.97], "900 K": [0.86, 0.86, 0.87, 0.98]}, "conductivity_mass_in_electron_masses": {"300 K": [0.51, 0.52, 0.52, 0.59], "600 K": [0.53, 0.53, 0.53, 0.61], "900 K": [0.55, 0.55, 0.56, 0.64]}, "seebeck_mass_in_electron_masses": {"300 K": [null, null, null, null], "600 K": [null, null, null, 0.33], "900 K": [null, null, null, 0.32]}, "overlap_of_these_bands_eV": 1.11}, "ground_state": {"method": "r²SCAN", "program": "dft", "energy_above_hull_meV_per_atom": 0, "magnetic_order": "none"}, "notes_on_the_results": {"notes": ["The undoped crystal's own electrons and holes change the coefficient by 10 μV/K or more up to 10²¹ per cm³ at 300 K, up to 10²¹ at 600 K and up to 10²¹ at 900 K, and the second set's often at heavier doping and lower temperature too. Those values, of which some even have their sign reversed, hang on the overlap, and on giving electrons and holes the same relaxation time. r²SCAN can close a real gap. HSE06 gives these bands no gap.", "The bands have an overlap of 1.11 eV, against an overlap of 1.08 eV without spin–orbit coupling. A narrow gap or an overlap can change much with the method, and these results with it.", "The sums count the calculated bands' states within 1.2 eV of the band edges, with BoltzTraP2's limit on the Fermi function's argument (fd._FD_XMAX) set to 60. For the second set, our script finds the mean squared velocity at each energy in bins of 0.005 meV, on up to eight randomly shifted k-meshes.", "BoltzTraP2 interpolated the bands from 2,379 k-points that symmetry leaves distinct, and misses further points in and around the overlap by about 1 meV. The crystal's lattice planes lie up to 17.5 Å apart, so each k-point near a band edge was put on a line of 12 across the zone, at right angles to those planes. As a check, the sums were repeated with lines of half as many, and with a Fourier series that is smoother from one line to the next, and on a coarser mesh of the interpolated bands, each time with other random shifts. That changes the given tables of Seebeck coefficients and conductivities by 5% or less, with a coefficient's size taken as at least 86 μV/K and at most 500. Any that it changes by over 5%, or doesn't give, is null, as is an axis's coefficient wherever its conductivity is. So is any mass or power factor that rests on one, or itself changes by over 10%, or whose best doping isn't settled.", "If the real crystal has a gap, even HSE06 may leave it too narrow or closed, since the structure was relaxed without one, which can move the bonds that set it.", "The undoped values hang on the overlap, and the coefficient above all on the assumption that electrons and holes have the same relaxation time. At 600 and 900 K the two sets disagree even in its sign, so the bands alone don't settle it.", "No doping that was calculated gives the coefficient the carriers' own sign, so they have no power factor.", "The remaining notes are on the crystal's structure and ground state.", "Learned potentials relaxed some other structures of this formula and put them higher, and DFT didn't calculate them, so one may still be lower."]}, "run_times": {"this_property": ["r²SCAN+SOC single point with band energies, 14 runs (12 atoms, 300 k-points): from 22 s (bands at 24 k-points) to 3.6 min (bands at 219 k-points) on 16 vCPUs, summing to 28 min.", "BoltzTraP2, band interpolation and Boltzmann transport, 4 runs (12 atoms, 20 bands): from 97 s to 4.8 min (both of those: 2,379 irreducible k-points) on 4 vCPUs (AMD EPYC), summing to 12 min.", "Together these used 8.3 vCPU-hours."]}}